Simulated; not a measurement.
{"formula": "CaZn4Ga3", "space_group": "P4/mmm", "property": "Bader charges", "method": {"name": "r²SCAN, with Bader's analysis of the density", "program": "our DFT code", "known_error": "In our tests on over 100 crystals, our DFT code's and VASP's mean charges of an element differed by 0.01 e in the median, and by about 0.3 e at most, in perchlorates, where our DFT code's match a calculation with all the electrons."}, "notes": ["Sites are numbered by element in the order of the structure's list, and are given only where an element's atoms differ by 0.05 e or more.", "A Bader charge is not an oxidation state: in a salt it's usually smaller, and in an alloy it also counts how the atoms share the space.", "Our own script averages the atoms' charges, and gives any maximum of the density on a bond between two like atoms of a non-metal or metalloid to those atoms.", "Electrons between the atoms, as in an electride, count as an atom's unless the density has a maximum there."], "structure": {"cell": {"a": 4.239, "c": 8.097}, "sites": [["Ca", "1a", 0, 0, 0], ["Zn", "4i", 0, 0.5, 0.3226], ["Ga", "1b", 0, 0, 0.5], ["Ga", "2h", 0.5, 0.5, 0.1501]], "relaxed_in": "r²SCAN", "starting_structure": "a calculated one from the Alexandria database"}, "values": {"mean_charges_e": {"Ca": 1.4, "Zn": 0.0, "Ga": -0.47}, "charges_of_unlike_sites_e": {"Ga1": -0.3, "Ga2": -0.55}, "mean_basin_volumes_Å3": {"Ca": 14.4, "Zn": 17.3, "Ga": 20.6}}, "ground_state": {"method": "r²SCAN", "program": "our DFT code", "energy_above_hull_meV_per_atom": 44, "magnetic_order": "none"}, "run_times": {"this_property": ["Our DFT code, r²SCAN single point with Bader charges (8 atoms, 576 k-points): 18 s on 4 vCPUs (AMD EPYC)."]}}